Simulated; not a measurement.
{"formula": "La2Ni3RuP4", "space_group": "P-4m2", "property": "plasma frequency and Fermi velocity", "method": {"name": "r²SCAN", "program": "The DFT code and BoltzTraP2 26.3.1", "known_error": "In our tests on 28 metals, its plasma frequencies missed the measured ones by 13% in the median and were mostly too high, most of all in the magnets Fe and FeSn, at 1.7 and 2.6 times the measured."}, "notes": ["BoltzTraP2 interpolated the bands from 840 irreducible k-points. The sums over the Fermi surface are at 300 K, without spin–orbit coupling. The plasma frequency is Drude's, unscreened. All electrons are taken to have one mean free path λ, which isn't calculated. Correlations that make electrons heavier are left out.", "These are the figures of the magnetic order that is given, and can change much with that order."], "caution": "The crystal's structure or ground state is in some doubt; see the notes after the results.", "structure": {"cell": {"a": 4.085, "c": 9.446}, "sites": [["La", "2g", 0, 0.5, 0.2594], ["Ni", "1a", 0, 0, 0], ["Ni", "2g", 0, 0.5, 0.6081], ["Ru", "1b", 0.5, 0.5, 0], ["P", "1c", 0.5, 0.5, 0.5], ["P", "1d", 0, 0, 0.5], ["P", "2g", 0, 0.5, 0.8669]], "relaxed_in": "r²SCAN", "starting_structure": "a calculated one from the Alexandria database"}, "values": {"plasma_frequency_eV": 2.94, "rms_fermi_velocity_1e5_m_per_s": 4.12, "resistivity_times_mean_free_path_1e-16_ohm_m2": 26.8, "lowest_plasma_frequency_eV": 2.34, "highest_plasma_frequency_eV": 3.2, "resistivity_times_mean_free_path_along_best_axis_1e-16_ohm_m2": 22.5, "resistivity_times_mean_free_path_along_worst_axis_1e-16_ohm_m2": 43.4, "spin_polarisation_of_current_percent": 13}, "ground_state": {"method": "r²SCAN", "program": "dft", "energy_above_hull_meV_per_atom": 61, "magnetic_order": "ferromagnetic", "kind_of_order_is_decided_in_this_method": false}, "notes_on_the_results": {"notes": ["The plasma frequency is 3.20 eV in the ab plane and 2.34 along c, with a root mean square of 2.94.", "The resistivity times λ is 22.5 × 10⁻¹⁶ Ω m² in the ab plane and 43.4 along c, with a harmonic mean of 26.8.", "The mean plasma frequency is 2.21 eV for the majority spin and 1.94 eV for the minority spin, which add in squares. In these sums the two spins have 0.18 and 0.13 states per eV and atom, with root-mean-square velocities of 4.07 and 4.19 × 10⁵ m/s. With one relaxation time, the current's spin polarisation is 13%, in favour of the majority spin.", "The remaining notes are on the crystal's structure and ground state.", "The magnetic order is undecided, since the lowest states are too close to rank with confidence. DFT often gives a metal weak moments that the real one lacks, so this one's may not be real."]}, "run_times": {"this_property": ["r²SCAN single point with band energies, 8 runs (10 atoms, 576 k-points, spin-polarised): from 26 s (bands at 60 k-points) to 62 s (bands at 320 k-points) on 16 vCPUs (AMD EPYC), summing to 5.6 min.", "BoltzTraP2, band interpolation and Boltzmann transport, 4 runs (10 atoms, 11 bands): from 4 s (60 irreducible k-points) to 13 s (840 irreducible k-points) on 4 vCPUs (AMD EPYC), summing to 30 s.", "Together these used 92 vCPU-minutes."]}}